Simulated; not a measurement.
{"formula": "KAlF4", "space_group": "P2_1/m", "property": "phonon spectrum", "method": {"name": "harmonic phonons by finite displacements in r²SCAN", "program": "The DFT code for the forces and phonopy 4.13 for the interpolation, with our own scripts for the force constants and sums", "known_error": "In our tests of r²SCAN on insulators without moments, the highest optical frequency at Γ, without any longitudinal shift, was typically 1.3% from the measured one (91 crystals) and the entropy at 298 K 1.2% (62), with nine in ten within about 6 and 4%, but one soft polar mode was 30% too low."}, "notes": ["The force constants are from frozen waves at 8 distinct wavevectors, on a superlattice that is at least 12 Å across.", "The LO–TO splitting is from Born charges and ε∞ found by perturbation theory with r²SCAN.", "The optical frequencies at Γ are without the shift of the longitudinal modes.", "The sums over the modes are given whether or not the crystal survives to each temperature, and leave out anharmonicity and thermal expansion.", "An instability between the calculated wavevectors could be missed, as could a weak one to a uniform strain.", "The Debye temperature is that of a Debye spectrum with the same mean frequency, and can lie far from the usual one, which rests on the sound waves.", "The dispersion's lines are in the reciprocal axes of the conventional cell, and run from Γ up to the wave that doubles the primitive cell. A point with * is interpolated, which is least sure for the lowest branches, and can make a real mode imaginary. At ζ = 0 the longitudinal modes have their shift for that direction.", "Wavevectors q are in the reciprocal axes of the conventional cell.", "The remaining notes are on the crystal's structure and ground state.", "The gap of a halide in r²SCAN is typically 25 to 35% too narrow, by our tests."], "structure": {"cell": {"a": 6.411, "b": 7.239, "c": 7.344, "beta": 106.63}, "sites": [["K", "2e", 0.4458, 0.25, 0.3619], ["K", "2e", 0.4629, 0.25, 0.8643], ["Al", "2a", 0, 0, 0], ["Al", "2c", 0, 0, 0.5], ["F", "2e", 0.9471, 0.25, 0.9624], ["F", "2e", 0.9549, 0.25, 0.5138], ["F", "4f", 0.0052, 0.0266, 0.2513], ["F", "4f", 0.2841, 0.0333, 0.5768], ["F", "4f", 0.2822, 0.039, 0.064]], "relaxed_in": "r²SCAN", "starting_structure": "a measured one from the Crystallography Open Database"}, "values": {"has_imaginary_modes": false, "highest_frequency_cm-1": 787, "optical_frequencies_at_gamma_cm-1": [43, 59, 65, 86, 94, 112, 117, 118, 133, 140, 140, 143, 145, 150, 152, 162, 172, 172, 175, 186, 195, 219, 224, 226, 234, 240, 244, 248, 249, 252, 256, 258, 259, 265, 277, 281, 292, 300, 310, 324, 329, 343, 349, 354, 357, 362, 364, 368, 409, 427, 435, 439, 445, 514, 527, 528, 554, 556, 561, 561, 571, 572, 593, 594, 634, 673, 684, 686, 697], "highest_longitudinal_frequency_at_gamma_cm-1": 786, "frequencies_at_zone_boundary_cm-1": {"q = (1/2, 0, 0)": [25, 45, 64, 73, 81, 94, 101, 104, 109, 116, 118, 120, 136, 136, 143, 144, 145, 153, 162, 168, 172, 174, 186, 191, 219, 221, 225, 228, 240, 244, 245, 245, 252, 256, 258, 264, 269, 277, 281, 287, 301, 310, 324, 329, 343, 349, 354, 363, 364, 368, 373, 411, 426, 431, 435, 439, 514, 527, 533, 554, 556, 561, 561, 566, 572, 592, 594, 634, 678, 691, 697, 786], "q = (1/2, 0, 1/2)": [45, 49, 89, 95, 102, 105, 110, 111, 114, 115, 131, 138, 139, 142, 143, 144, 151, 156, 158, 161, 161, 163, 191, 194, 199, 203, 205, 206, 231, 232, 233, 237, 262, 266, 272, 275, 275, 276, 308, 308, 319, 319, 319, 322, 354, 355, 364, 368, 397, 399, 403, 403, 432, 433, 450, 450, 466, 470, 483, 485, 544, 551, 556, 571, 626, 627, 634, 638, 682, 693, 724, 736], "q = (0, 0, 1/2)": [52, 54, 63, 73, 74, 78, 106, 109, 117, 117, 118, 119, 142, 145, 158, 160, 164, 164, 165, 167, 172, 174, 192, 195, 199, 205, 206, 210, 235, 236, 244, 245, 256, 258, 267, 268, 274, 281, 307, 309, 317, 319, 320, 323, 354, 354, 361, 364, 395, 396, 403, 403, 440, 440, 453, 453, 484, 485, 491, 497, 547, 552, 556, 571, 635, 638, 638, 639, 673, 684, 695, 704], "q = (1/2, 1/2, 0)": [55, 55, 66, 66, 80, 80, 104, 104, 121, 121, 131, 131, 139, 139, 143, 143, 159, 159, 168, 168, 174, 174, 183, 183, 218, 218, 220, 220, 236, 236, 237, 237, 252, 252, 258, 258, 278, 278, 311, 311, 315, 315, 317, 317, 352, 352, 361, 361, 401, 401, 413, 413, 436, 436, 452, 452, 466, 466, 490, 490, 538, 538, 557, 557, 628, 628, 640, 640, 685, 685, 731, 731], "q = (0, 1/2, 0)": [55, 55, 78, 78, 86, 86, 101, 101, 110, 110, 129, 129, 132, 132, 143, 143, 150, 150, 159, 159, 175, 175, 187, 187, 218, 218, 220, 220, 236, 236, 254, 254, 255, 255, 265, 265, 278, 278, 311, 311, 315, 315, 317, 317, 352, 352, 361, 361, 393, 393, 413, 413, 436, 436, 457, 457, 490, 490, 502, 502, 539, 539, 557, 557, 637, 637, 649, 649, 681, 681, 693, 693], "q = (1/2, 1/2, 1/2)": [74, 74, 79, 79, 96, 96, 102, 102, 113, 113, 120, 120, 136, 136, 146, 146, 154, 154, 159, 159, 187, 187, 194, 194, 214, 214, 224, 224, 229, 229, 237, 237, 269, 269, 269, 269, 277, 277, 280, 280, 326, 326, 328, 328, 384, 384, 387, 387, 411, 411, 417, 417, 444, 444, 445, 445, 460, 460, 463, 463, 508, 508, 515, 515, 654, 654, 660, 660, 700, 700, 712, 712], "q = (0, 1/2, 1/2)": [83, 83, 88, 88, 100, 100, 103, 103, 110, 110, 114, 114, 141, 141, 146, 146, 148, 148, 162, 162, 179, 179, 182, 182, 217, 217, 225, 225, 237, 237, 248, 248, 268, 268, 269, 269, 278, 278, 280, 280, 326, 326, 329, 329, 380, 380, 383, 383, 411, 411, 415, 415, 444, 444, 445, 445, 480, 480, 484, 484, 508, 508, 515, 515, 658, 658, 664, 664, 683, 683, 693, 693]}, "dispersion_cm-1": {"(ζ, 0, 0)": {"ζ = 0": [0, 0, 0, 43, 59, 65, 86, 94, 112, 117, 118, 133, 140, 142, 143, 150, 152, 162, 172, 172, 174, 186, 195, 197, 219, 224, 226, 234, 240, 244, 248, 249, 252, 256, 258, 259, 266, 277, 281, 292, 300, 310, 324, 329, 343, 349, 354, 357, 362, 364, 368, 413, 427, 435, 439, 445, 514, 527, 528, 554, 556, 561, 561, 572, 573, 593, 594, 634, 673, 684, 691, 787], "ζ = 1/4*": [18, 50, 51, 61, 62, 67, 80, 95, 111, 133, 135, 136, 137, 140, 141, 143, 143, 144, 161, 175, 180, 185, 186, 192, 219, 225, 226, 227, 240, 244, 247, 247, 250, 257, 260, 264, 266, 276, 280, 289, 300, 310, 324, 329, 343, 349, 356, 361, 361, 368, 368, 412, 426, 434, 438, 438, 514, 527, 530, 554, 556, 561, 562, 570, 572, 593, 594, 634, 677, 690, 691, 787], "ζ = 1/2": [25, 45, 64, 73, 81, 94, 101, 104, 109, 116, 118, 120, 136, 136, 143, 144, 145, 153, 162, 168, 172, 174, 186, 191, 219, 221, 225, 228, 240, 244, 245, 245, 252, 256, 258, 264, 269, 277, 281, 287, 301, 310, 324, 329, 343, 349, 354, 363, 364, 368, 373, 411, 426, 431, 435, 439, 514, 527, 533, 554, 556, 561, 561, 566, 572, 592, 594, 634, 678, 691, 697, 786]}, "(0, ζ, 0)": {"ζ = 0": [0, 0, 0, 43, 59, 65, 86, 94, 112, 117, 118, 133, 140, 140, 145, 146, 152, 153, 162, 172, 172, 175, 186, 195, 219, 224, 226, 236, 240, 244, 248, 249, 255, 256, 258, 259, 265, 277, 281, 292, 300, 310, 324, 343, 349, 354, 356, 362, 364, 368, 409, 427, 431, 435, 439, 445, 515, 527, 528, 554, 560, 561, 561, 571, 593, 594, 634, 650, 677, 686, 691, 697], "ζ = 1/4*": [42, 44, 53, 59, 73, 76, 95, 104, 104, 107, 125, 132, 136, 139, 143, 143, 149, 154, 164, 177, 177, 183, 189, 190, 193, 207, 224, 233, 238, 242, 251, 257, 257, 257, 261, 268, 272, 280, 282, 295, 305, 322, 334, 339, 341, 350, 354, 364, 366, 377, 404, 432, 438, 438, 441, 453, 499, 516, 523, 529, 530, 554, 555, 560, 618, 624, 640, 652, 678, 684, 691, 696], "ζ = 1/2": [55, 55, 78, 78, 86, 86, 101, 101, 110, 110, 129, 129, 132, 132, 143, 143, 150, 150, 159, 159, 175, 175, 187, 187, 218, 218, 220, 220, 236, 236, 254, 254, 255, 255, 265, 265, 278, 278, 311, 311, 315, 315, 317, 317, 352, 352, 361, 361, 393, 393, 413, 413, 436, 436, 457, 457, 490, 490, 502, 502, 539, 539, 557, 557, 637, 637, 649, 649, 681, 681, 693, 693]}, "(0, 0, ζ)": {"ζ = 0": [0, 0, 0, 43, 59, 65, 86, 94, 112, 117, 118, 138, 140, 141, 143, 149, 150, 152, 162, 172, 172, 175, 186, 195, 219, 225, 229, 234, 240, 244, 248, 249, 252, 256, 258, 259, 265, 278, 281, 292, 300, 310, 329, 343, 349, 354, 357, 362, 364, 367, 407, 423, 427, 435, 439, 445, 514, 527, 528, 554, 556, 561, 571, 572, 593, 594, 633, 634, 673, 684, 691, 712], "ζ = 1/4*": [25, 43, 52, 65, 67, 72, 94, 98, 105, 117, 118, 135, 138, 147, 154, 158, 159, 162, 165, 169, 173, 176, 181, 187, 193, 219, 225, 228, 233, 237, 243, 255, 255, 257, 259, 274, 277, 278, 278, 297, 314, 327, 332, 334, 339, 351, 357, 361, 364, 381, 405, 431, 435, 436, 444, 448, 488, 514, 523, 524, 534, 556, 565, 571, 616, 621, 637, 639, 673, 684, 693, 709], "ζ = 1/2": [52, 54, 63, 73, 74, 78, 106, 109, 117, 117, 118, 119, 142, 145, 158, 160, 164, 164, 165, 167, 172, 174, 192, 195, 199, 205, 206, 210, 235, 236, 244, 245, 256, 258, 267, 268, 274, 281, 307, 309, 317, 319, 320, 323, 354, 354, 361, 364, 395, 396, 403, 403, 440, 440, 453, 453, 484, 485, 491, 497, 547, 552, 556, 571, 635, 638, 638, 639, 673, 684, 695, 704]}}, "density_of_states": {"bin_width_cm-1": 40, "percent_of_modes": [0, 5, 9, 10, 9, 7, 12, 4, 7, 6, 4, 4, 5, 5, 1, 3, 3, 4, 1, 0]}, "mean_frequency_cm-1": 315, "mean_frequency_by_element_cm-1": {"K": 143, "Al": 454, "F": 323}, "debye_temperature_of_the_mean_frequency_K": 603, "widest_gap_cm-1": 8, "branch_groups": [{"branches": 68, "range_cm-1": [0, 665], "kinetic_energy_percent": {"F": 68, "K": 18, "Al": 14}}, {"branches": 4, "range_cm-1": [673, 787], "kinetic_energy_percent": {"Al": 61, "F": 39}}], "zero_point_energy_meV_per_atom": 58.5, "vibrational_free_energy_meV_per_atom": {"50 K": 58, "100 K": 56, "200 K": 45, "298 K": 26, "600 K": -69, "1000 K": -253}, "vibrational_entropy_J_per_K_mol_atoms": {"50 K": 1.7, "100 K": 5.9, "200 K": 14.9, "298 K": 22.2, "600 K": 37.6, "1000 K": 49.9}, "isochoric_heat_capacity_J_per_K_mol_atoms": {"50 K": 3.6, "100 K": 9.2, "200 K": 16.6, "298 K": 20.1, "600 K": 23.5, "1000 K": 24.4}, "isochoric_specific_heat_at_298_K_J_per_g_K": 0.848, "mean_on_site_force_constant_N_per_m": {"K": 55, "Al": 385, "F": 148}, "rms_displacement_along_one_axis_at_298_K_Å": {"K": 0.125, "Al": 0.08, "F": 0.118}, "rms_displacement_along_one_axis_at_0_K_Å": {"K": 0.06, "Al": 0.045, "F": 0.063}, "rms_displacement_by_axis_at_298_K_Å": {"K": {"a": 0.143, "b": 0.108, "c": 0.119}, "Al": {"a": 0.09, "b": 0.069, "c": 0.078}, "F": {"a": 0.126, "b": 0.104, "c": 0.122}}}, "ground_state": {"method": "r²SCAN", "program": "dft", "energy_above_hull_meV_per_atom": 0, "magnetic_order": "none"}, "notes_on_the_results": {"notes": ["The zone's boundary is listed only where a wave doubles the cell. The softest mode there has 54% of its kinetic energy on F, 26% on K and 20% on Al, and moves the atoms mostly along c."]}, "run_times": {"this_property": ["r²SCAN single point (24 atoms, 48 k-points): 24 s on 4 vCPUs (AMD EPYC).", "r²SCAN single point, 181 runs: from 8 s (24 atoms, 48 k-points) to 28 s (48 atoms, 24 k-points) on 16 vCPUs (AMD EPYC), summing to 56 min.", "r²SCAN DFPT permittivity and Born charges with their ground state (24 atoms, 30 k-points, further k-points of its own for the field's response): 15 s on 16 vCPUs (AMD EPYC).", "phonopy, phonon spectrum and thermal properties from given force constants (24 atoms): 6 s on 4 vCPUs (AMD EPYC).", "phonopy, phonon density of states from given force constants (24 atoms): 3 s on 4 vCPUs (AMD EPYC).", "phonopy, phonon dispersion from given force constants (24 atoms): 1 s on 4 vCPUs (AMD EPYC).", "Together these used 15 vCPU-hours."]}}